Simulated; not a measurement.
{"material": "amorphous Dy₀.₆Er₀.₄O₁.₅ on 4H-SiC", "family": "amorphous insulators on GaN and silicon carbide", "design": {"channel": "4H-SiC", "host": "Dy", "guest": "Er", "share": 0.4, "nitrogen": 0}, "what": "one cell of amorphous Dy₀.₆Er₀.₄O₁.₅", "formula": "Dy24Er16O60", "method": "Quenched from the melt with the learned potential PET-MAD, which also gave the vibrations, and relaxed with its cell in r²SCAN (our DFT code). The gap with vibrations is from one snapshot, so its difference from the gap at rest is noisy. A gap is at Γ. It passes over one filled level for every 20 anions, and up to as many empty ones that are spread over fewer than ten atoms. The optical permittivity is from r²SCAN in VASP.", "check_against_measurements": {"summary": "Barriers for holes were compared with 18 photoemission values from three groups, mostly of simple oxides on GaN. A change of insulator within one group's values was 0.63 eV off, against 1.03 eV for predicting no change, but among the metal oxides alone it was hardly better than predicting no change. Barriers for electrons failed the same check (1.6 eV off, no better than no change), and oxynitrides, the interface's own dipole and the other properties are unchecked.", "properties": {"barrier for holes": {"bar": "missed, with an error in a change of 0.63 eV, where 0.5 was allowed and predicting no change gives 1.03", "least_change_taken_as_resolved": "0.65 eV"}}, "failed": {"barrier for electrons": "an error in a change of 1.63 eV, against a bar of 0.50 and 1.60 for predicting no change"}}, "known_limit": "Against 12 measured cases on GaN and SiC, ten of this method's conduction edges were within about 0.8 eV, as often high as low. MgO's was about 3 eV too low, and that of an oxide of Al and Ti 1.5 eV too high. So a change in the barrier for electrons between insulators was no better than predicting none. Where our DFT code holds a lanthanide's 4f shell in the core, it uses pslibrary's PAW files with an added f projector. That projector was set by agreement with VASP, so a repeat in VASP isn't wholly independent.", "caveats": ["The learned potential treated Dy as Y. DFT has Dy with its 4f shell in the core, so the edges leave out any 4f levels.", "The learned potential treated Er as Y. DFT has Er with its 4f shell in the core, so the edges leave out any 4f levels.", "By our own rule, a cell is partly crystallised if its cations' strongest Bragg peak is over half a perfect crystal's. Glassy ones have 0.15 to 0.4 of it, and some lie between.", "The hybrid's gaps of these glasses can miss those of real films by about 2 eV either way. Silica's is 9.9 eV against a measured 8.9 (Afanas'ev and Stesmans, 2000), and MgO's barriers on GaN are 2.3 eV for holes and 0.1 for electrons, against a measured 1.2 and 2.8 (Supardan and colleagues, 2019)."], "quench_ps": 13.8, "partly_crystallised": false, "density_g_cm3": 8.206, "optical_permittivity_zz": 3.753, "gap_ev": {"r2scan": 3.871, "hse06": 4.858, "dielectric_dependent_pbe0": 5.738, "dielectric_dependent_pbe0_with_vibrations": 5.469}, "cations": {"Dy": {"anions_around": 6.0, "median_bond_angstrom": 2.278}, "Er": {"anions_around": 5.812, "median_bond_angstrom": 2.238}}, "largest_force_left_ev_angstrom": 0.041, "structure_from_learned_potential": {"lattice_angstrom": [[11.616, 0.0, 0.0], [0.0, 11.616, 0.0], [0.0, 0.0, 11.616]], "sites_fractional": [["O", 0.5984, 0.7733, 0.6052], ["Dy", 0.0318, 0.5575, 0.2356], ["Dy", 0.5314, 0.0691, 0.3813], ["Dy", 0.9114, 0.3426, 0.4513], ["O", 0.1554, 0.639, 0.35], ["O", 0.3184, 0.4493, 0.3985], ["O", 0.4214, 0.9617, 0.2495], ["Dy", 0.7731, 0.7951, 0.051], ["Dy", 0.1221, 0.6971, 0.9856], ["Er", 0.5433, 0.5366, 0.0572], ["O", 0.8748, 0.7904, 0.6316], ["O", 0.5625, 0.4732, 0.404], ["Dy", 0.197, 0.7652, 0.7008], ["Er", 0.9331, 0.2245, 0.8992], ["O", 0.7091, 0.9703, 0.6411], ["O", 0.6628, 0.7029, 0.3897], ["O", 0.9731, 0.7171, 0.1231], ["O", 0.0512, 0.8091, 0.8262], ["Dy", 0.2099, 0.2865, 0.3814], ["O", 0.2452, 0.2072, 0.2131], ["Er", 0.7523, 0.8456, 0.498], ["Dy", 0.1809, 0.5371, 0.5127], ["O", 0.5708, 0.1744, 0.2141], ["O", 0.9505, 0.0767, 0.6049], ["O", 0.3977, 0.4393, 0.1559], ["Er", 0.4268, 0.2188, 0.8663], ["O", 0.2949, 0.4656, 0.6511], ["Er", 0.7726, 0.1411, 0.6069], ["O", 0.3476, 0.0839, 0.0055], ["Dy", 0.0022, 0.8849, 0.2061], ["O", 0.2346, 0.857, 0.034], ["O", 0.432, 0.6815, 0.1173], ["Er", 0.5529, 0.795, 0.2396], ["O", 0.8363, 0.9354, 0.1427], ["O", 0.6526, 0.9357, 0.3347], ["O", 0.8077, 0.1016, 0.8055], ["O", 0.1808, 0.5599, 0.1123], ["Dy", 0.5117, 0.0423, 0.0943], ["O", 0.0734, 0.0366, 0.1142], ["O", 0.9039, 0.9286, 0.3735], ["O", 0.0837, 0.3786, 0.5013], ["Er", 0.3719, 0.1411, 0.6081], ["Dy", 0.6516, 0.7073, 0.7721], ["O", 0.4274, 0.2368, 0.4408], ["Er", 0.0519, 0.0106, 0.4598], ["O", 0.1945, 0.1485, 0.515], ["Dy", 0.7935, 0.0661, 0.2817], ["O", 0.8366, 0.1945, 0.1243], ["O", 0.5388, 0.8483, 0.8325], ["Dy", 0.9365, 0.6583, 0.7554], ["O", 0.0949, 0.3784, 0.2474], ["O", 0.3083, 0.8831, 0.7955], ["Er", 0.4025, 0.775, 0.9466], ["O", 0.775, 0.5688, 0.7764], ["O", 0.1608, 0.9327, 0.316], ["O", 0.025, 0.3199, 0.7637], ["O", 0.0697, 0.2903, 0.0137], ["O", 0.4138, 0.7211, 0.3528], ["O", 0.0908, 0.6027, 0.6626], ["Dy", 0.4948, 0.3409, 0.2798], ["O", 0.6765, 0.6567, 0.1466], ["O", 0.587, 0.141, 0.9551], ["O", 0.0434, 0.069, 0.8281], ["O", 0.544, 0.3898, 0.9162], ["O", 0.1554, 0.8857, 0.5598], ["Dy", 0.3177, 0.5934, 0.2453], ["Dy", 0.4574, 0.8884, 0.6711], ["Dy", 0.9142, 0.9404, 0.7536], ["Er", 0.0182, 0.2106, 0.1735], ["O", 0.881, 0.4916, 0.3419], ["Dy", 0.516, 0.6506, 0.5007], ["Er", 0.7095, 0.545, 0.2997], ["O", 0.029, 0.5667, 0.8937], ["Dy", 0.4475, 0.4012, 0.5485], ["O", 0.2766, 0.6441, 0.8602], ["Dy", 0.251, 0.0198, 0.1715], ["O", 0.4139, 0.982, 0.5078], ["O", 0.6398, 0.4141, 0.1744], ["Dy", 0.2249, 0.3697, 0.0815], ["Er", 0.2925, 0.8514, 0.4296], ["O", 0.3501, 0.736, 0.5818], ["Dy", 0.1418, 0.4582, 0.7993], ["O", 0.4956, 0.0667, 0.7362], ["O", 0.5948, 0.8803, 0.0664], ["O", 0.2941, 0.3781, 0.9008], ["O", 0.47, 0.2942, 0.6951], ["O", 0.7029, 0.1456, 0.4322], ["O", 0.7849, 0.3358, 0.9038], ["Er", 0.6503, 0.003, 0.8341], ["O", 0.9608, 0.1769, 0.359], ["O", 0.2664, 0.1458, 0.7655], ["O", 0.5454, 0.5298, 0.6605], ["Dy", 0.2043, 0.0014, 0.8972], ["Er", 0.4131, 0.5023, 0.8058], ["Dy", 0.0993, 0.1778, 0.681], ["O", 0.5251, 0.6299, 0.8944], ["Er", 0.6954, 0.407, 0.7573], ["O", 0.7825, 0.8315, 0.8653], ["O", 0.7896, 0.3319, 0.6037], ["Er", 0.6857, 0.2777, 0.047]]}, "structure_after_r2scan": {"lattice_angstrom": [[11.366, -0.338, -0.071], [-0.338, 11.73, 0.387], [-0.071, 0.387, 11.461]], "sites_fractional": [["O", 0.6331, 0.7547, 0.5984], ["Dy", 0.0254, 0.5572, 0.2462], ["Dy", 0.5533, 0.0768, 0.3892], ["Dy", 0.8812, 0.3053, 0.4484], ["O", 0.1514, 0.6273, 0.3646], ["O", 0.3015, 0.4399, 0.414], ["O", 0.391, 0.9909, 0.2725], ["Dy", 0.8104, 0.757, 0.045], ["Dy", 0.1344, 0.7036, 0.9881], ["Er", 0.5338, 0.5387, 0.065], ["O", 0.8925, 0.8091, 0.6236], ["O", 0.5481, 0.4839, 0.4056], ["Dy", 0.2248, 0.7686, 0.6996], ["Er", 0.9205, 0.206, 0.903], ["O", 0.665, 0.969, 0.5221], ["O", 0.672, 0.7094, 0.3722], ["O", 0.9741, 0.7083, 0.1283], ["O", 0.0846, 0.8233, 0.8236], ["Dy", 0.1787, 0.2777, 0.3901], ["O", 0.2736, 0.2433, 0.2249], ["Er", 0.7731, 0.8332, 0.4814], ["Dy", 0.1616, 0.5134, 0.5294], ["O", 0.5572, 0.1944, 0.2121], ["O", 0.9435, 0.0717, 0.6073], ["O", 0.3908, 0.4594, 0.1685], ["Er", 0.4036, 0.2398, 0.8865], ["O", 0.2863, 0.4539, 0.667], ["Er", 0.7475, 0.1118, 0.6144], ["O", 0.3292, 0.0919, 0.0144], ["Dy", 0.0193, 0.8878, 0.1916], ["O", 0.172, 0.8822, 0.0617], ["O", 0.433, 0.6895, 0.1131], ["Er", 0.5638, 0.7909, 0.2178], ["O", 0.8381, 0.9133, 0.1187], ["O", 0.631, 0.9654, 0.2623], ["O", 0.7992, 0.0591, 0.807], ["O", 0.1818, 0.5725, 0.1255], ["Dy", 0.497, 0.0461, 0.1179], ["O", 0.0438, 0.0735, 0.1397], ["O", 0.9057, 0.9238, 0.3608], ["O", 0.0628, 0.3505, 0.521], ["Er", 0.3857, 0.1301, 0.6205], ["Dy", 0.6675, 0.6804, 0.7681], ["O", 0.4538, 0.2356, 0.4626], ["Er", 0.0527, 0.0011, 0.467], ["O", 0.2018, 0.1409, 0.5269], ["Dy", 0.8042, 0.0492, 0.2532], ["O", 0.8201, 0.1943, 0.1096], ["O", 0.5858, 0.8442, 0.8148], ["Dy", 0.9419, 0.6576, 0.7509], ["O", 0.0851, 0.3849, 0.245], ["O", 0.3418, 0.8934, 0.8018], ["Er", 0.44, 0.78, 0.9323], ["O", 0.7853, 0.5443, 0.7421], ["O", 0.155, 0.9422, 0.321], ["O", 0.0086, 0.3116, 0.769], ["O", 0.0575, 0.3153, 0.0048], ["O", 0.422, 0.739, 0.3459], ["O", 0.102, 0.6031, 0.6745], ["Dy", 0.4724, 0.335, 0.2865], ["O", 0.6736, 0.6564, 0.1425], ["O", 0.562, 0.1525, 0.9631], ["O", 0.0443, 0.0722, 0.8366], ["O", 0.5324, 0.397, 0.9352], ["O", 0.1689, 0.8835, 0.5565], ["Dy", 0.3176, 0.5995, 0.2622], ["Dy", 0.5158, 0.8901, 0.6415], ["Dy", 0.9303, 0.931, 0.764], ["Er", 0.9928, 0.2382, 0.1692], ["O", 0.8676, 0.472, 0.3455], ["Dy", 0.5195, 0.6532, 0.4964], ["Er", 0.7023, 0.541, 0.3036], ["O", 0.0222, 0.5757, 0.9075], ["Dy", 0.437, 0.3975, 0.5595], ["O", 0.288, 0.6514, 0.8682], ["Dy", 0.2342, 0.0633, 0.1816], ["O", 0.4168, 0.9919, 0.5112], ["O", 0.6334, 0.4206, 0.179], ["Dy", 0.221, 0.3903, 0.098], ["Er", 0.3049, 0.871, 0.4201], ["O", 0.3797, 0.7495, 0.5824], ["Dy", 0.1185, 0.447, 0.8299], ["O", 0.563, 0.0684, 0.703], ["O", 0.5552, 0.8974, 0.0377], ["O", 0.2878, 0.386, 0.9148], ["O", 0.4796, 0.2893, 0.7139], ["O", 0.7468, 0.1612, 0.4059], ["O", 0.7662, 0.3039, 0.8892], ["Er", 0.6303, 0.0126, 0.8727], ["O", 0.0003, 0.1782, 0.3579], ["O", 0.2731, 0.1488, 0.7702], ["O", 0.5379, 0.5285, 0.6652], ["Dy", 0.2086, 0.9908, 0.8925], ["Er", 0.4046, 0.512, 0.8108], ["Dy", 0.0962, 0.1874, 0.6782], ["O", 0.5327, 0.6306, 0.8953], ["Er", 0.6835, 0.3834, 0.7425], ["O", 0.8265, 0.7695, 0.858], ["O", 0.7648, 0.2959, 0.6059], ["Er", 0.6641, 0.2883, 0.0489]]}, "run_times": ["r²SCAN and HSE06 on the channel's crystal in our DFT code (8 atoms): 8 s on 16 vCPUs (Intel Xeon).", "melt, quench and vibrations of the glass with PET-MAD, 6 runs (100 atoms): 911 to 1,577 s each on 4 vCPUs (AMD EPYC, Intel Xeon).", "r²SCAN relaxation of the glass in our DFT code, 6 runs (100 atoms): 130 to 824 s each on 16 vCPUs (Intel Xeon).", "levels of the glass in our DFT code, once with HSE06 and twice with dielectric-dependent PBE0, 6 runs (100 atoms): 426 to 538 s each on 16 vCPUs (Intel Xeon).", "melt and quench of the insulator on the channel with PET-MAD, 10 runs (275 atoms): 798 to 2,029 s each on 16 vCPUs (AMD EPYC, Intel Xeon).", "r²SCAN relaxation of the stack in our DFT code, 10 runs (371 atoms): 338 to 924 s each on 16 vCPUs (Intel Xeon)."]}